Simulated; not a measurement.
{"formula": "Ta2Mo2O11", "space_group": "R-3m", "property": "Seebeck coefficient against doping and temperature", "of": {"carriers": "electrons"}, "method": {"name": "Boltzmann equation at a constant relaxation time, on HSE06's bands with spin–orbit coupling, as our own script fitted them to its levels and r²SCAN's", "program": "The DFT code and BoltzTraP2 26.3.1", "known_error": "In our only tests with gaps over 1 eV in r²SCAN, on three oxides and TiCoSb, whose gaps reach 2.2 eV, it fell short of all 14 measured coefficients, typically by a third. Our checks add no k-points between the lines that a note describes, so a value can occasionally be off by several times what they show, above all where many bands cross near an edge, as in a supercell."}, "notes": ["Each mass is that of one parabolic band with as many electrons and the same conductivity or Seebeck coefficient.", "The values without an axis are for grains of all orientations side by side.", "While one sign of carrier conducts, the coefficient depends on how the relaxation time changes with energy, and not on its length. The second set of values has scattering in proportion to the density of states, which in doped crystals missed measurements by more, nearly always falling short, and sometimes had the wrong sign.", "Doping only moves the Fermi level in the static crystal's bands, which is crude at 10²¹ per cm³. Phonon drag and polarons are left out, and whether the crystal can be so doped or so heated isn't calculated.", "The remaining notes are on the crystal's structure and ground state.", "In a wide-gap oxide of Ti, V, Nb, Ta, Mo or W, the gap in r²SCAN+rVV10 is typically 0 to 15% below the measured edge of absorption, by our tests.", "With spin–orbit coupling a gap in r²SCAN+rVV10 is usually too narrow, so it needn't be nearer the real one than the gap without."], "caution": "Some of these results are doubtful; see the notes after them.", "values": {"net_doping_per_cm3": [1e+18, 1e+19, 1e+20, 1e+21], "seebeck_coefficient_microvolt_per_K": {"300 K": [-463, -270, -108, -38], "600 K": [-567, -370, -188, -81], "900 K": [-639, -442, -254, -119]}, "seebeck_coefficient_with_scattering_by_density_of_states_microvolt_per_K": {"300 K": [-408, -215, -58, 2], "600 K": [-496, -300, -117, -4], "900 K": [-554, -357, -167, -27]}, "seebeck_coefficient_by_axis_microvolt_per_K": {"a": {"300 K": [-465, -272, -111, -39], "600 K": [-571, -375, -193, -84], "900 K": [-645, -448, -259, -122]}, "c": {"300 K": [-450, -256, -85, -26], "600 K": [-532, -335, -147, -41], "900 K": [-588, -390, -199, -59]}}, "conductivity_over_relaxation_time_1e18_per_ohm_m_s": {"300 K": [0.037, 0.36, 3.3, 20], "600 K": [0.031, 0.31, 2.9, 19], "900 K": [0.026, 0.26, 2.4, 18]}, "conductivity_over_relaxation_time_by_axis_1e18_per_ohm_m_s": {"a": {"300 K": [0.047, 0.47, 4.3, 28], "600 K": [0.041, 0.41, 3.9, 27], "900 K": [0.035, 0.35, 3.3, 25]}, "c": {"300 K": [0.016, 0.15, 1.2, 3.5], "600 K": [0.011, 0.11, 0.91, 3.3], "900 K": [0.0076, 0.075, 0.65, 2.9]}}, "fermi_level_above_the_conduction_band_bottom_eV": {"300 K": [-0.07, -0.01, 0.08, 0.31], "600 K": [-0.21, -0.09, 0.05, 0.29], "900 K": [-0.38, -0.2, -0.01, 0.25]}, "conductivity_mass_in_electron_masses": {"300 K": [0.77, 0.78, 0.86, 1.4], "600 K": [0.9, 0.91, 0.98, 1.5], "900 K": [1.1, 1.1, 1.2, 1.6]}, "seebeck_mass_in_electron_masses": {"300 K": [0.79, 0.8, 0.85, 1.3], "600 K": [0.88, 0.89, 0.93, 1.4], "900 K": [1.0, 1.0, 1.1, 1.5]}, "highest_power_factor_over_relaxation_time_1e10_W_per_m_K2_s": {"300 K": 3.9, "600 K": 13, "900 K": 25}, "doping_at_that_power_factor_per_cm3": {"300 K": 7e+19, "600 K": 1e+21, "900 K": 1e+21}, "seebeck_coefficient_at_that_power_factor_microvolt_per_K": {"300 K": -132, "600 K": -81, "900 K": -119}, "with_a_coefficient_of_at_least_100_microvolt_per_K": {"highest_power_factor_over_relaxation_time_1e10_W_per_m_K2_s": {"600 K": 11}, "doping_at_that_power_factor_per_cm3": {"600 K": 5e+20}, "seebeck_coefficient_at_that_power_factor_microvolt_per_K": {"600 K": -100}}, "gap_of_these_bands_eV": 3.94}, "structure": {"cell": {"a": 5.639, "c": 24.921}, "sites": [["Ta", "6c", 0, 0, 0.127], ["Mo", "6c", 0, 0, 0.3842], ["O", "6c", 0, 0, 0.3159], ["O", "9d", 0.5, 0, 0.5], ["O", "18h", 0.1615, 0.8385, 0.0751]], "relaxed_in": "r²SCAN+rVV10", "starting_structure": "a calculated one from the Materials Project"}, "ground_state": {"method": "r²SCAN+rVV10", "program": "dft", "energy_above_hull_meV_per_atom": 16, "magnetic_order": "none"}, "notes_on_the_results": {"notes": ["The bands are r²SCAN's, corrected by a fit to HSE06's own levels at 35 k-points. Near the edges the fit misses a point that is left out of it by about 3 meV, on average.", "The bands have a gap of 3.94 eV, against a gap of 2.98 eV in r²SCAN with spin–orbit coupling.", "Within 0.3 eV of their bottom, the conduction bands have minima at Γ (one valley) and at Γ (one valley, 0.22 eV higher).", "The sums count the calculated bands' states within 1.2 eV of the band edges, with BoltzTraP2's limit on the Fermi function's argument (fd._FD_XMAX) set to 60. For the second set, our script finds the mean squared velocity at each energy in bins of 0.005 meV, on up to eight randomly shifted k-meshes.", "BoltzTraP2 interpolated the bands from 326 k-points that symmetry leaves distinct, and misses further points near the edges by about 1 meV. The crystal's lattice planes lie up to 8.3 Å apart, so each k-point near a band edge was put on a line of 16 across the zone, at right angles to those planes. As a check, the sums were repeated with lines of half as many, and with a Fourier series that is smoother from one line to the next, each time with other random shifts. That changes the given tables of Seebeck coefficients and conductivities by 1% or less, with a coefficient's size taken as at least 86 μV/K and at most 500.", "The highest power factor is sought among the dopings of 10¹⁷ to 10²¹ per cm³ that give the coefficient the carriers' own sign, and leave the Fermi level within 0.5 eV of the gap. At 600 and 900 K it is still rising at one of those limits. At 600 K its coefficient is under 100 μV/K in size, so the carriers' own conduction of heat would leave a poor thermoelectric."]}, "run_times": {"this_property": ["r²SCAN single point, 2 runs (15 atoms): 3 s (49 k-points) and 11 s (196 k-points) on 4 vCPUs (AMD EPYC).", "r²SCAN single point with band energies, 2 runs (15 atoms, 49 k-points): 5 s (bands at 7 k-points) and 8 s (bands at 35 k-points) on 4 vCPUs (AMD EPYC).", "r²SCAN+SOC single point with band energies, 7 runs (15 atoms, 49 k-points): from 8 s (bands at 5 k-points) to 1.7 min (bands at 102 k-points) on 16 vCPUs, summing to 4.3 min.", "Gaussian-process model of a hybrid's correction to the bands, 3 runs: 2 s each on 4 vCPUs (AMD EPYC), summing to 6 s.", "HSE06+SOC single point with band energies, 2 runs (15 atoms, 25 k-points, light settings): 96 s (bands at 12 k-points) and 1.9 min (bands at 18 k-points) on 16 vCPUs (AMD EPYC).", "BoltzTraP2, band interpolation and Boltzmann transport, 3 runs (15 atoms, 13 bands): from 17 s (206 irreducible k-points) to 24 s (326 irreducible k-points) on 4 vCPUs (AMD EPYC), summing to 64 s.", "BoltzTraP2, band interpolation and search for valleys (15 atoms, 13 bands, 129 irreducible k-points): 3 s on 4 vCPUs (AMD EPYC).", "Together these used 2.2 vCPU-hours."]}}